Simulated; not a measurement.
{"reaction": "BiMe2(NEtMe) → BiMe2 + NEtMe", "what": "Loss of NEtMe from (ethylmethylamido)dimethylbismuth as a radical, in the gas", "ligands": {"Me": "methyl", "NEtMe": "ethylmethylamido"}, "about": "Each species is calculated as one uncharged molecule in vacuum, in its lowest form found, whatever its form in a real solid, liquid or vapour. Molecules are chosen to fill series, and some have never been made.", "series": ["Loss of NEtMe from MMe2(NEtMe) as a radical, in the gas", "Loss of X from BiMe2X as a radical, in the gas", "Loss of NEtMe from Bi(NEtMe)Z2 as a radical, in the gas"], "method": {"program": "The DFT code, in Gaussian basis sets, with all electrons and scalar relativity (X2C).", "structures": "Shapes, conformers and spins were searched with the learned potential OrbMol-v2. The lowest few of each spin were then relaxed in PBE0-D3(BJ), which also gave the harmonic vibrations. That used x2c-TZVPPall on C and H, and the energies' basis on other atoms.", "energies": "Single points on those structures, each with a search for lower electronic states, in x2c-TZVPPall (quadruple zeta from K on) with added diffuse functions, and with no counterpoise correction. Open shells are unrestricted, and so is a singlet where that lowers it. Each species has the spin that is lowest in ωB97M-V, which is the main method. ωB97M(2) is a double hybrid.", "CCSD(T)": "On restricted Hartree–Fock orbitals, in x2c-TZVPPall, plus MP2's change on going to x2c-QZVPPall with added diffuse functions. Hf to Hg instead have cc-pwCVTZ-PP and cc-pwCVQZ-PP, with core potentials. The valence is correlated, with any shells just under it, and the rest is frozen. It isn't extrapolated to a complete basis.", "thermal_terms": "An ideal gas at 1 bar, of rigid rotors with PBE0-D3(BJ)'s unscaled harmonic vibrations. The entropy of modes under about 100 cm⁻¹ is damped by Grimme's formula. Only one conformer counts, so entropies and free energies of floppy molecules are rough. All the methods share these terms, and the spin–orbit shift.", "charges_and_bond_orders": "Intrinsic charges and spin populations come from the DFT code's own form of intrinsic atomic orbitals, and bond orders are Wiberg–Mayer indices in similar orbitals.", "spin_orbit_coupling": "Its shift is that of self-consistent two-component PBE0, in a triple-zeta basis with spin–orbit core potentials on heavy atoms. A light degenerate radical has its first-order lowering instead, and a free F, Cl or Br atom has its hydride's shift plus that lowering (an atom's from the DFT code's built-in PBE atom)."}, "check_against_measurements": "This reaction counts as unchecked, as the check had too few cases like it. On 36 measured main-group bond enthalpies (nearly all to H, halogens or alkyls, and none of them to Ga or In), ωB97M-V is off by a mean of 10 kJ/mol (3.1%), and passes the marks that were set beforehand.", "check_of_the_search": "Of 139 random reactions that were searched again, with 2.5 times the effort and other random starts, 0 of 263 species and 2 of 32 saddles came out over 4 kJ/mol lower. The largest fall in a barrier was 41 kJ/mol (13%). The reaction enthalpies moved by a mean of 0.1 kJ/mol (0.04%). That leaves out 1 whose repeat hadn't ended.", "products_less_reactants": {"enthalpy_at_298_K_kJ_per_mol": {"ωB97M-V": 173.4, "PBE0-D3(BJ)": 167.5, "r²SCAN-D4": 158.3, "ωB97M(2)": 186.2, "CCSD(T)": 186.6}, "agreement": "The 5 values agree on its sign. They span 28 kJ/mol, or 16% of ωB97M-V's.", "its_parts_kJ_per_mol": {"ωB97M-V electronic energy": 192.7, "spin–orbit shift": -8.8, "PBE0-D3(BJ) zero-point energy": -13.0, "heating to 298 K": 2.5}, "PBE0-D3(BJ)_entropy_at_298_K_J_per_mol_K": 196, "ωB97M-V_Gibbs_energy_at_1_bar_kJ_per_mol": {"298 K": 115, "500 K": 76, "700 K": 38}, "D3(BJ)_dispersion's_part_of_PBE0's_value_kJ_per_mol": 19.6}, "the_broken_bond_in_PBE0-D3(BJ)": {"ligand": "NEtMe", "distances_Å": {"Bi–N": 2.181}, "bond_order": 0.8, "relaxed_force_constant_N_per_m": 195, "ligand's_intrinsic_charge_e": -0.37, "ligand's_Bader_charge_e": -0.48, "electronic_energy_to_part_the_unrelaxed_fragments_kJ_per_mol": 191, "their_relaxation_afterwards_kJ_per_mol": {"the rest": -1, "the ligand": -4}}, "ceilings_on_the_rate": {"method": "A rough ceiling, as no path was searched: the equilibrium constant, times the rate at which the two products would rejoin if every collision of hard spheres 5 Å across did so, and at most kT/h. A barrier to rejoining, a change of spin or the need to line up makes the real rate lower, perhaps by powers of ten. It's the forward rate alone, in the high-pressure limit, so a small molecule at a reactor's pressure can be far slower, and a surface far faster. The rates aren't checked against measurements, and an error of 10 kJ/mol changes one 8-fold at 300 °C. The methods share their entropies, whose error can be tenfold too, and isn't in the spread.", "200 °C": {"log10_of_the_rate_per_s": {"ωB97M-V": 0.8, "PBE0-D3(BJ)": 1.4, "r²SCAN-D4": 2.4, "ωB97M(2)": -0.6, "CCSD(T)": -0.7}, "spread_across_methods_in_powers_of_ten": 3.1, "in_ωB97M-V": {"set_by": "the products' parting", "ΔH_kJ_per_mol": 172, "log10_of_the_prefactor_of_exp(−ΔH/RT)_per_s": 19.7}}, "300 °C": {"log10_of_the_rate_per_s": {"ωB97M-V": 4.0, "PBE0-D3(BJ)": 4.6, "r²SCAN-D4": 5.4, "ωB97M(2)": 2.9, "CCSD(T)": 2.8}, "spread_across_methods_in_powers_of_ten": 2.6, "in_ωB97M-V": {"set_by": "the products' parting", "ΔH_kJ_per_mol": 171, "log10_of_the_prefactor_of_exp(−ΔH/RT)_per_s": 19.6}}, "400 °C": {"log10_of_the_rate_per_s": {"ωB97M-V": 6.3, "PBE0-D3(BJ)": 6.8, "r²SCAN-D4": 7.5, "ωB97M(2)": 5.3, "CCSD(T)": 5.3}, "spread_across_methods_in_powers_of_ten": 2.2, "in_ωB97M-V": {"set_by": "the products' parting", "ΔH_kJ_per_mol": 169, "log10_of_the_prefactor_of_exp(−ΔH/RT)_per_s": 19.5}}}, "species": [{"species": "BiMe2(NEtMe)", "name": "(ethylmethylamido)dimethylbismuth", "formula": "C5H14BiN", "spin": "singlet", "starts_relaxed": {"by the learned potential": 32, "by DFT, until clearly higher": 3}, "in_PBE0-D3(BJ)": {"bonds_to_the_centre": [{"ligand": "Me", "count": 2, "distances_Å": {"Bi–C": 2.244}, "bond_order": 0.95, "relaxed_force_constant_N_per_m": 185, "ligand's_intrinsic_charge_e": -0.23}, {"ligand": "NEtMe", "count": 1, "distances_Å": {"Bi–N": 2.181}, "bond_order": 0.8, "relaxed_force_constant_N_per_m": 195, "ligand's_intrinsic_charge_e": -0.37}], "angles_degrees": {"C–Bi–C": [91], "C–Bi–N": [92, 94]}, "centre's_charge_e": {"intrinsic": 0.83, "Bader": 1.09}, "dipole_moment_D": 0.86, "highest_filled_level_eV": -5.66, "orbital_gap_eV": 5.25, "zero_point_energy_kJ_per_mol": 476.8, "entropy_at_298_K_J_per_mol_K": 451, "strongest_harmonic_infrared_bands_[cm⁻¹,km/mol]": [[2904, 112], [2923, 132], [2994, 55], [3020, 55], [3113, 62]], "atoms_Å": "Bi 0.000 0.000 0.000; C -0.031 -0.257 2.229; H -0.085 -1.309 2.502; H 0.886 0.177 2.629; H -0.893 0.282 2.618; C 0.049 2.232 0.217; H -0.894 2.525 0.675; H 0.163 2.715 -0.751; H 0.883 2.504 0.865; C -2.263 1.273 -2.200; C -2.682 0.004 -1.489; N -2.175 -0.092 -0.135; C -2.703 -1.280 0.500; H -1.186 1.301 -2.389; H -2.524 2.151 -1.606; H -2.759 1.348 -3.169; H -3.779 -0.021 -1.428; H -2.404 -0.871 -2.107; H -2.354 -1.359 1.530; H -2.451 -2.221 -0.020; H -3.798 -1.222 0.530"}}, {"species": "BiMe2", "name": "dimethylbismuth", "formula": "C2H6Bi", "spin": "doublet", "⟨S²⟩_in_ωB97M-V": 0.753, "starts_relaxed": {"by the learned potential": 16, "by DFT, until clearly higher": 1}, "in_PBE0-D3(BJ)": {"bonds_to_the_centre": [{"ligand": "Me", "count": 2, "distances_Å": {"Bi–C": 2.253}, "bond_order": 0.97, "relaxed_force_constant_N_per_m": 180, "ligand's_intrinsic_charge_e": -0.23}], "angles_degrees": {"C–Bi–C": [92]}, "centre's_charge_e": {"intrinsic": 0.46, "Bader": 0.62}, "centre's_intrinsic_spin_population": 1.03, "dipole_moment_D": 0.12, "highest_filled_level_eV": -5.34, "orbital_gap_eV": 3.03, "zero_point_energy_kJ_per_mol": 186.1, "entropy_at_298_K_J_per_mol_K": 333, "strongest_harmonic_infrared_bands_[cm⁻¹,km/mol]": [[478, 44], [803, 18], [1453, 11], [3060, 27], [3169, 14]], "atoms_Å": "Bi 0.000 0.000 0.000; C 0.480 -0.952 -1.985; H -0.381 -0.852 -2.646; H 0.712 -2.006 -1.841; H 1.336 -0.442 -2.425; C -0.292 2.024 -0.948; H -1.078 1.960 -1.699; H 0.639 2.332 -1.423; H -0.571 2.747 -0.183"}}, {"species": "NEtMe", "name": "ethylmethylaminyl radical", "formula": "C3H8N", "smiles": "CC[N]C", "spin": "doublet", "⟨S²⟩_in_ωB97M-V": 0.754}], "run_times": ["search over shapes, conformers and spins, with the learned potential OrbMol-v2, 3 runs (9 to 21 atoms): 22 to 191 s each on 4 vCPUs (AMD EPYC, Intel Xeon).", "PBE0-D3(BJ) relaxations and vibrations, in the DFT code (21 atoms): 499 s on 8 vCPUs (AMD EPYC).", "single points in four functionals, with PBE0's charges and bond orders, in the DFT code (21 atoms): 190 s on 8 vCPUs (AMD EPYC).", "PBE0-D3(BJ) relaxations and vibrations, in the DFT code, 2 runs (9 to 12 atoms): 32 to 160 s each on 4 vCPUs (AMD EPYC).", "single points in four functionals, with PBE0's charges and bond orders, in the DFT code, 2 runs (9 to 12 atoms): 47 to 63 s each on 4 vCPUs (AMD EPYC).", "PBE0 single points without and with spin–orbit coupling, in the DFT code (21 atoms): 18 s on 8 vCPUs (AMD EPYC).", "CCSD(T) in a triple-zeta basis, and MP2 in a quadruple-zeta one, in the DFT code (21 atoms): 311 s on 32 vCPUs (AMD EPYC).", "PBE0 single points without and with spin–orbit coupling, in the DFT code, 2 runs (9 to 12 atoms): 11 to 33 s each on 4 vCPUs (AMD EPYC).", "CCSD(T) in a triple-zeta basis, and MP2 in a quadruple-zeta one, in the DFT code (9 atoms): 61 s on 16 vCPUs (AMD EPYC).", "CCSD(T) in a triple-zeta basis, and MP2 in a quadruple-zeta one, in the DFT code (12 atoms): 94 s on 8 vCPUs (AMD EPYC).", "PBE0-D3(BJ) single points of the two unrelaxed fragments, in the DFT code (9 atoms): 9 s on 8 vCPUs (AMD EPYC)."]}